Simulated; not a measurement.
{"formula": "MgZrIrIn", "space_group": "F-43m", "property": "band gap under pressure", "method": {"name": "r²SCAN, from cells of slightly less and more volume with the shape and atoms relaxed, at 0 K", "program": "dft", "known_error": "In our tests of r²SCAN on nine mostly stiff crystals without moments, the gap's dE/d ln V was on average 1.0 eV from the measured one and its dE/dP 7 meV per GPa, though a soft crystal's error per GPa can be many times that."}, "notes": ["The slopes leave out spin–orbit coupling, which can change them.", "The remaining notes are on the crystal's structure and ground state.", "In an intermetallic compound, boride, carbide or silicide of a transition metal, the gap in r²SCAN can be too wide as well as too narrow."], "values": {"gap_slope_with_pressure_meV_per_GPa": 15.0, "gap_slope_with_log_volume_eV": -2.1, "least_direct_gap_slope_with_log_volume_eV": -2.52, "hydrostatic_bulk_modulus_GPa": 140}, "structure": {"cell": {"a": 6.596}, "sites": [["Mg", "4a", 0, 0, 0], ["Zr", "4c", 0.25, 0.25, 0.25], ["Ir", "4b", 0.5, 0.5, 0.5], ["In", "4d", 0.75, 0.75, 0.75]], "relaxed_in": "r²SCAN", "starting_structure": "a calculated one from the Open Quantum Materials Database"}, "ground_state": {"method": "r²SCAN", "program": "dft", "energy_above_hull_meV_per_atom": 28, "band_gap_eV": 0.89, "band_gap_with_spin_orbit_eV": 0.87, "magnetic_order": "none"}, "notes_on_the_results": {"notes": ["With 2% less and more volume (steps of 0.02 in ln V), and the shape and atoms relaxed, the pressure changes by +2.93 and −2.68 GPa, which is a bulk modulus of 140 GPa.", "The r²SCAN gap changes by +42 meV when squeezed and by −42 meV when stretched, so dE/d ln V is −2.10 eV and dE/dP is 15.0 meV per GPa.", "The least direct gap changes by +50 meV when squeezed and by −51 meV when stretched, so its dE/d ln V is −2.52 eV and its dE/dP is 17.9 meV per GPa."]}, "run_times": {"this_property": ["r²SCAN relaxation in a fixed cell, 3 runs (4 atoms, 8×8×8 k-mesh, 1 step): 5 to 6 s each on 4 vCPUs (AMD EPYC), summing to 16 s.", "r²SCAN single point with band energies, 3 runs (4 atoms, 7×7×7 k-mesh): from 4 s to 5 s (both of those: bands at 32 k-points) on 4 vCPUs (AMD EPYC), summing to 13 s.", "Together these used 1.9 vCPU-minutes."]}}